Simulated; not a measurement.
{"film": "amorphous In–Ga–Zn oxide (In:Ga:Zn = 5:1:6)", "defect": "one H in an oxygen vacancy", "series": "Single H atoms in oxygen vacancies in amorphous In–Ga–Zn oxide (In:Ga:Zn = 5:1:6), from site to site", "method": "Plane-wave PAW DFT in our DFT code, at the one k-point (¼, ¼, ¼) and at the film's own fixed lattice. r²SCAN found the structures, with the middle of a smooth cutoff at 330 eV in the searches and then at 540 eV. HSE06, DD-PBE0 and HISS are single points at those structures, at 510 eV. DD-PBE0 has 1/ε∞ = 0.256 of exact exchange, by the film's calculated ε∞, and HISS is a double range-separated hybrid. An even number of electrons was relaxed without spin, and then tested for a lower magnetic state in r²SCAN, but in the hybrids only at saddles with a narrow gap. \"HSE06, relaxed\" is no single point, but has each structure converged again in HSE06. At each charge DFT relaxed starting structures about the site, and for a full shell that stayed there a learned potential proposed more. The lowest form at the site was taken, which needn't be the lowest in the cell. Where hops were searched, it then settled, step by step, into any lower minimum that it reaches with its electrons kept, either over less than 0.2 eV or, if that minimum is no hop away, by a way no higher than its lowest hop. Values are for the settled form unless they say otherwise. Only forms with the H on metal were searched, and a hydroxyl beside trapped electrons may lie lower. Further electrons count as the defect's if a metal within 4.2 Å of the H has a good share of them, so their trap may be a new bond beside it. Some starts at −1 moved metals or an O by 1 to 3 Å to make room for one, and how fast such a form arises is unknown. The learned potential followed up only the first round of those starts, and only where that gave a new or lower form. A formation energy has the Fermi level at the conduction edge, counts O from ½O₂ and H from ½H₂ at rest, and has Kumagai and Oba's correction for a charge's images. A level (q/q′) is the Fermi level at which those charges tie. Levels are counted from the same method's conduction edge in the perfect cell, with its atoms at rest, so a negative one is in the gap and a positive one in the band. That edge is at Γ, from a 2×2×2 mesh. Electrons that spread over more than a quarter of the atoms are the band's, and give no value. Atoms' shares and charges, lengths and harmonic wavenumbers are r²SCAN's. A free energy adds the ideal gas and three modes for each atom that comes or goes, and no other change in the film's vibrations or edges. To see whether the glass itself had relaxed, each full shell's form was undone, with any missing O put back in the best of up to 25 holes. A form one hop away wasn't, and may include such a gain. It's the end of one of the lowest few hops, and others may end lower. In, Ga and Zn count as bonded to O within 2.65, 2.35 and 2.5 Å, and to H within 2.45, 2.2 and 2.25. A bond to O is broken or made if it passes that by 0.15 Å on both sides. Coordinates are in Å from the O, the vacant site, the H or the middle of two H.", "film's_making": "The film is modelled by 7 cubic, periodic and stoichiometric cells of 162 atoms, with no surface and no hydrogen of their own. A learned potential cooled each from a melt, at 10 K/ps from 1,900 to 700 K, at no pressure. 1 more of this film's cells was dropped for beginning to crystallise. r²SCAN relaxed the cells to zero pressure, though a cube keeps a shear stress of about 1 GPa, and aged them: it put a vacancy (neutral, and +2) or a proton at each O, or a hydride beside each metal atom, relaxed, undid that and relaxed again, and kept any form that was over 0.04 eV lower with no O–O or metal–metal bond. A wider search can still find lower ones. A sputtered or ALD film isn't made so, and its structure may differ.", "known_errors": "At 34 sites r²SCAN's search was repeated with twice the effort and another seed. Of their 60 forms, 49 kept their energy within 0.05 eV. Seven came out lower, by up to 0.4 eV (about 30% of r²SCAN's gap), and four higher, by up to 0.75. Forms in five compositions were relaxed again in cells eight times as large, in r²SCAN at the lower cutoff and with no new search. Some bare vacancies then gave their electrons to the band, and fell by 0.4 to 1.5 eV (30% of r²SCAN's gap or more), so the small cell can hold forms that a film wouldn't. They were all three neutral ones whose filled level lay within 0.3 eV of the conduction edge, three of 13 from there to 0.7, and seven of nine at +1 within 0.6, but none of 13 deeper forms. With electrons kept at the defect, 39 levels moved by 0.05 eV (root mean square; 4% of that gap), and 81 formation energies by 0.06, but 20 others, in which more than five atoms move over 0.5 Å, by 0.18 (15%). At the same structures, 16 r²SCAN levels differed in VASP by 0.04 eV, and 40 formation energies by 0.07 (root mean squares; 3 and 5% of the gap). From each method's conduction edge, 29 levels lay on average 0.57 eV higher in r²SCAN than in the RPA with G₀W₀'s edge, and 0.40 higher in HSE06 (19 and 14% of G₀W₀'s gap). DD-PBE0's and HISS's differed from the RPA's by 2 and 5% of it (root mean squares), though their gaps are 17% wider. Those tests were made before starts that rearrange the film were added at −1. With about twice the starts, that form's energy then stayed within 0.05 eV at 11 of 16 sites, fell at two, by up to 0.7 eV (about half of r²SCAN's gap), and rose at three, by up to 0.5. In cells eight times as large, 20 forms with two electrons trapped beside one H were relaxed again too. Five of the nine whose filled level lay over r²SCAN's conduction edge or within 0.3 eV of it gave them to the band, but none of 11 deeper ones. With their electrons kept, their levels moved by 0.05 eV (root mean square; 3% of r²SCAN's gap). ", "lab_check": "We found no measured thermodynamic level or formation energy of this defect in an amorphous film, so those and their trends with composition are unchecked. In crystalline ZnO, r²SCAN makes H on an O site a shallow donor, as is observed. Five of hydrogen's harmonic wavenumbers in crystalline ZnO and In₂O₃ were 5.3% from measured ones in r²SCAN (root mean square, with the stretches' anharmonicity taken out), which just misses our bar of 5%. This defect's two were 8% low and 5% high. HSE06's gap of amorphous InGaZnO₄ is 21% under measured ones, and DD-PBE0's and HISS's are 8 to 9% over.", "cell": {"atoms": "In30 Ga6 Zn36 O90", "side_Å": 12.75, "film's_density_g/cm³": 6.14}, "site": "cell 6, site 120 (In2Zn2), an O that was chosen at random, apart from its cell's others", "that_O_in_the_perfect_film": {"its_metals_(and_how_many_O_each_has)": "Zn at 1.99 Å (4 O), In at 2.05 Å (6 O), Zn at 2.12 Å (4 O), In at 2.31 Å (6 O)", "Bader_charge_e": -1.29, "electron's_potential_energy_over_the_mean_at_O_eV": 0.34, "atoms_within_3.5_Å_xyz": "O 0.00 0.00 0.00; Zn 0.32 -0.28 1.95; In -0.19 0.47 -1.98; Zn -2.01 0.29 0.62; In 1.88 -1.29 -0.33; O -1.53 -1.03 2.04; O 0.42 -2.79 -0.25; O 1.94 -1.32 1.83; O 1.94 -0.46 -2.28; O 1.24 2.18 -1.75; Zn -1.04 -2.67 1.09; O -1.86 1.92 -1.60; O -1.64 -1.41 -2.38; O 0.49 1.29 3.00; O -2.41 1.94 1.60"}, "cell's_gap_eV": {"r²SCAN": 1.11, "HSE06": 2.22, "DD-PBE0": 2.97, "HISS": 3.1, "HSE06, relaxed": 2.29}, "calculated_static_permittivity_in_the_correction": 13.6, "charges": [{"charge": "+1", "starting_structures": "24", "hydrogen_is": "H on metal", "hydrogen": [{"nearest_O_Å": 2.758, "its_metals": "Zn at 1.81 Å (3 O), In at 1.93 Å (5 O)", "Bader_charge_e": -0.46}], "from_the_chosen_site_Å": 0.17, "film's_change": {"furthest_move": "Ga by 0.80 Å", "move_over_0.5_Å": "1 Ga and 1 Zn", "bonds_broken": "1 Ga–O", "bonds_made": "1 In–O, 1 Ga–O and 1 Zn–O"}, "atoms_within_3.5_Å_xyz": "H 0.00 0.00 0.00; Zn 0.13 -0.25 1.78; In -0.32 0.34 -1.87; In 1.98 -1.45 -0.27; O 0.30 -2.73 -0.19; O -1.70 -1.00 1.97; O 1.08 2.06 -1.65; O 1.76 -0.62 -2.20; O 1.72 -1.36 1.88; Zn -2.80 0.26 0.98; O -1.99 1.83 -1.52; Zn -1.22 -2.71 1.13; O -1.72 -1.41 -2.32; O 0.33 1.20 2.99; O 3.49 0.05 -0.16", "H's_wavenumbers_cm⁻¹": [1356, 672, 613], "formation_energy_eV": {"r²SCAN": 2.55, "HSE06": 2.49, "DD-PBE0": 2.82, "HISS": 3.03, "HSE06, relaxed": 2.52}, "of_which_the_images'_correction_in_r²SCAN_eV": 0.1, "a_lower_form_one_hop_away": {"hop": "from H on metal to a hydroxyl", "barrier_in_r²SCAN_eV": 1.1, "formation_energy_eV": {"r²SCAN": 2.08, "HSE06": 1.89, "DD-PBE0": 2.23, "HISS": 2.46, "HSE06, relaxed": 1.93}}, "to_add_for_a_free_energy_eV": {"for its O, against 0.2 bar of O₂": {"100 °C": -0.37}, "for its H, against 0.05 bar of H₂": {"100 °C": 0.28}, "note": "Those two gases can't be in equilibrium together. In H₂, water sets a far lower potential for O, which wasn't calculated."}}, {"charge": "0", "starting_structures": "5, of which 4 gave electrons to the conduction band", "hydrogen_is": "H on metal", "hydrogen": [{"nearest_O_Å": 2.7, "its_metals": "Zn at 1.86 Å (3 O), In at 2.02 Å (5 O), In at 2.02 Å (2 O)", "Bader_charge_e": -0.45}], "trapped_electrons": {"of_the_highest_filled_level": "In with 2 O has 36% (and gains 0.65 e)"}, "from_the_chosen_site_Å": 0.49, "film's_change": {"furthest_move": "Zn by 2.12 Å", "move_over_0.5_Å": "4 Zn, 1 In and 1 O", "bonds_broken": "4 In–O and 4 Zn–O", "bonds_made": "2 In–O and 5 Zn–O"}, "trapped_electrons'_Kohn–Sham_level_eV": {"r²SCAN": -0.12, "HSE06": -0.64, "DD-PBE0": -1.35, "HISS": -1.18, "HSE06, relaxed": -0.66}, "formation_energy_eV": {"r²SCAN": 4.93, "HSE06": 4.84, "DD-PBE0": 4.86, "HISS": 5.25, "HSE06, relaxed": 4.84}}, {"charge": "−1", "starting_structures": "82, of which 60 gave electrons to the conduction band, 1 went to another place or bonding and 6 trapped their charge elsewhere in the film", "hydrogen_is": "H on metal", "hydrogen": [{"nearest_O_Å": 2.571, "its_metals": "Zn at 1.73 Å (3 O), In at 1.81 Å (5 O)", "Bader_charge_e": -0.44}], "trapped_electrons": {"of_the_highest_filled_level": "In with 4 O has 23% (and gains 0.82 e), Zn with 3 O has 14% (and gains 0.30 e)", "closest_of_those_metals": "In–Zn at 2.59 Å, against 2.95 in the perfect film"}, "from_the_chosen_site_Å": 0.69, "film's_change": {"furthest_move": "O by 1.38 Å", "move_over_0.5_Å": "1 O", "bonds_broken": "1 In–O", "bonds_made": "1 Zn–O"}, "atoms_within_3.5_Å_xyz": "H 0.00 0.00 0.00; Zn -1.48 0.20 0.87; In 0.43 0.28 -1.74; Zn 1.25 -0.54 2.09; O -0.80 -1.08 2.19; O -1.23 1.88 -1.43; O -1.00 -1.52 -2.18; In 2.67 -1.33 0.07; O -2.98 -0.39 -0.22; O 1.09 -2.84 0.08; O 1.85 1.99 -1.46; Zn -0.47 -2.81 1.34; O -1.82 1.85 1.82; Zn -2.37 -2.17 -0.84; O 2.60 -0.62 -1.98; Zn -0.06 2.40 2.53", "H's_wavenumbers_cm⁻¹": [1582, 909, 518], "trapped_electrons'_Kohn–Sham_level_eV": {"r²SCAN": 0.16, "HSE06": -0.38, "DD-PBE0": -1.08, "HISS": -0.85, "HSE06, relaxed": -0.48}, "formation_energy_eV": {"r²SCAN": 5.13, "HSE06": 4.76, "DD-PBE0": 4.46, "HISS": 4.83, "HSE06, relaxed": 4.71}, "of_which_the_images'_correction_in_r²SCAN_eV": 0.08, "to_add_for_a_free_energy_eV": {"for its O, against 0.2 bar of O₂": {"100 °C": -0.37}, "for its H, against 0.05 bar of H₂": {"100 °C": 0.3}, "note": "Those two gases can't be in equilibrium together. In H₂, water sets a far lower potential for O, which wasn't calculated."}}], "level_(+1/−1)_from_the_conduction_edge_eV": {"r²SCAN": 1.29, "HSE06": 1.14, "DD-PBE0": 0.82, "HISS": 0.9, "HSE06, relaxed": 1.1}, "that_level_with_the_lower_forms_one_hop_away_eV": {"r²SCAN": 1.52, "HSE06": 1.44, "DD-PBE0": 1.11, "HISS": 1.18, "HSE06, relaxed": 1.39}, "stable_charge_at_the_conduction_edge,_before_any_hop": {"r²SCAN": "+1", "HSE06": "+1", "DD-PBE0": "+1", "HISS": "+1", "HSE06, relaxed": "+1"}, "those_methods_agree_on_it": true, "formation_energy_of_this_site's_vacancy_with_no_H,_before_any_settling_elsewhere,_by_charge_eV": {"+2": {"r²SCAN": 3.2, "HSE06": 3.46, "DD-PBE0": 4.14, "HISS": 4.58, "HSE06, relaxed": 3.52}, "0": {"r²SCAN": 3.31, "HSE06": 2.99, "DD-PBE0": 3.02, "HISS": 3.41, "HSE06, relaxed": 2.98}}, "energy_of_filling_it_from_H₂,_for_each_H,_with_electrons_at_the_conduction_edge_eV": {"from charge 0 to +1": {"r²SCAN": -0.76, "HSE06": -0.51, "DD-PBE0": -0.2, "HISS": -0.38, "HSE06, relaxed": -0.46}, "from charge +2 to +1": {"r²SCAN": -0.65, "HSE06": -0.97, "DD-PBE0": -1.31, "HISS": -1.54, "HSE06, relaxed": -1.0}}, "notes": ["At charge 0, in r²SCAN, the highest filled level lies over the conduction edge or within 0.6 eV of it, so in a larger cell the band may take its electrons.", "At charge −1, in r²SCAN, the highest filled level lies over the conduction edge or within 0.3 eV of it, so in a larger cell the band may take its electrons.", "At charge −1, a start whose charge was trapped further off, and so doesn't count as this defect's, lay 0.7 eV lower in the search."], "note_on_the_runs": "A run of rough relaxations has up to four, with the time of all and the steps of the longest.", "run_times": ["rough r²SCAN relaxations of a search, in our DFT code, 21 runs (162 atoms): 48 to 557 s each on 8 vCPUs (AMD EPYC).", "relaxations with a learned potential, and not DFT, 2 runs (162 atoms): 6 s each on one shared H100.", "rough r²SCAN relaxations of a search, in our DFT code, 23 runs (162 atoms): 104 to 3,571 s each on 4 vCPUs (AMD EPYC, Intel Xeon).", "r²SCAN relaxation and single point, in our DFT code, 4 runs (162 atoms): 205 to 1,011 s each on 8 vCPUs (AMD EPYC, Intel Xeon).", "single points in HSE06, DD-PBE0, HISS, with the search for lower states, in our DFT code, 2 runs (162 atoms): 46 to 60 s each on one H200.", "HSE06 relaxation and single point, in our DFT code, 2 runs (162 atoms): 20 to 27 s each on one H200.", "r²SCAN force constants by finite differences, in our DFT code, 3 runs (162 atoms): 249 to 768 s each on 8 vCPUs (AMD EPYC, Intel Xeon).", "single points in HSE06, DD-PBE0, HISS, with the search for lower states, in our DFT code (162 atoms): 120 s on one H100.", "HSE06 relaxation and single point, in our DFT code (162 atoms): 63 s on one H100.", "single points in HSE06, DD-PBE0, HISS, with the search for lower states, in our DFT code (162 atoms): 979 s on 16 vCPUs (Intel Xeon).", "HSE06 relaxation and single point, in our DFT code (162 atoms): 572 s on 16 vCPUs (Intel Xeon).", "the molecule O₂ in each method, in our DFT code (2 atoms): 66 s on one H200.", "the molecule H₂ in each method, in our DFT code (2 atoms): 73 s on one H200.", "single points in r²SCAN, HSE06, DD-PBE0, HISS, with the search for lower states, in our DFT code (162 atoms): 116 s on one H200.", "single points in HSE06, with the search for lower states, in our DFT code (162 atoms): 39 s on one H200."]}